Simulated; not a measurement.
{"material": "amorphous SiO₂/largely crystalline HfO₂ with an oxide layer of 75% Be and 25% Ti", "family": "dipole layers between amorphous silica and largely crystalline hafnia", "design": {"dopant": "Ti", "codopant": "Be", "share": 75}, "added_cations_1e14_per_cm2": {"Be": 5.44, "Ti": 1.81}, "method": "Learned potentials made this structure. NEP89 quenched the two films, and PET-MAD relaxed them, and then, with every mass set to 25 u, melted the middle of the stack at 5000 K, held it at 3200 K for 4.5 ps, cooled it to 1400 K in 9 ps and then to 100 K, and relaxed it. r²SCAN at 500 eV (PAW, Γ point, dipole correction) then relaxed it for up to 12 steps, towards 0.12 eV/Å. Atoms tagged 0 stayed where the potentials put them, and those tagged 2 moved as one body. The undoped stacks' and crystalline oxides' values were calculated beforehand in the DFT code, with the same PAW files. A threshold shift is the vacuum step of a blank, which is the same stack with a layer of HfO₂, less this stack's.", "check_against_measurements": "This method missed its check: for six elements, differences between mean shifts were 0.32 V off, where 0.25 was allowed and predicting no change gives 0.44. That supports a large change's direction, and not its size. The other quantities are unchecked. No measured shift was compared for Be. Measured with Ti alone, in other stacks: about +0.25 V for 1 nm of its oxide (Maeng et al., Applied Physics Letters 96, 082905, 2010).", "limits": "There is no silicon channel, gate metal or fixed charge, and the layer was put at the interface by hand. The potentials have no explicit long-range electrostatics. PET-MAD's energies favour large dipoles more than r²SCAN's do, so it probably exaggerates differences between layers. The slab's free faces can set its gap. The melt's height is fixed by an assumed volume for each oxide, which the added thickness mostly repeats.", "note": "This is one small glass. Its step scatters from glass to glass by 0.6 to 1.2 V, depending on the layer, so only the mean of many is a prediction. A state's shares are as the DFT code divides it among the atoms, and another division would give other shares.", "zero_of_the_shifts": "The blank only adds HfO₂ to HfO₂, which should shift nothing, yet its vacuum step lies 0.26 ± 0.05 V from that of the stack with no layer, for an unknown cause. So the zero of these shifts is unsure by about that much, and those from the blank were mostly more negative than the measured ones.", "threshold_shift_of_all_cells_V": {"mean": 0.125, "standard_error": 0.074, "cells": 128, "mean_from_the_stack_with_no_layer": 0.389}, "r2SCAN": {"vacuum_step_hafnia_less_silica_eV": -1.506, "slab_gap_eV": 3.039, "highest_filled_state_shares": {"O": 0.94, "Si": 0.03, "Hf": 0.01, "Be": 0.02, "Ti": 0.0}, "lowest_empty_state_shares": {"O": 0.22, "Si": 0.01, "Hf": 0.04, "Be": 0.0, "Ti": 0.73}, "threshold_shift_V": -0.086, "largest_force_left_eV_per_angstrom": 1.156, "dopants": {"Be": {"effective_coordination_number": 3.39, "oxygen_bond_angstrom": 1.585, "share_of_its_oxygens_on_Si": 0.39, "share_of_its_oxygens_on_Hf": 0.72}, "Ti": {"effective_coordination_number": 3.58, "oxygen_bond_angstrom": 1.822, "share_of_its_oxygens_on_Si": 0.29, "share_of_its_oxygens_on_Hf": 0.71}}, "Si_O_Si_bridges": 42, "oxygens_on_one_Si": 12, "O_O_bonds": 0}, "structure_from_the_learned_potentials": {"cell_angstrom": [10.5, 10.5, 28.0], "elements": "O O O Si O O Si O O Si Si Si O O Si Si O Si O Si O Si Si Si O O Si O Si O O O Si Si O O Si O O Si O O Si O O O O O O O O O O Si O Si Si O O Si O O O O O O O O Si O O O O O O O Hf Hf Hf Hf Hf Hf O Hf O Hf O O O O Hf O Hf O O O Hf O O Hf O O O O O O Hf Hf O O O O Hf Hf O O O O O O O O O O Hf O O O O O Hf Hf Hf Hf O Hf O Hf O O O O O Hf O Be Be O O O Ti O Be O Be O O O Ti Be Be O", "tags": "100100001000001110111101111100100010100001000010111100110001100001110101211222212111111212221122221122111111212121212111212221212211222212121221111111111111111111", "positions_angstrom": [[8.155, 8.61, 13.965], [1.394, 6.51, 7.593], [8.62, 4.161, 5.335], [3.041, 6.994, 13.749], [8.257, 10.079, 8.875], [5.277, 7.773, 5.807], [3.845, 8.242, 6.375], [9.301, 0.424, 6.774], [5.021, 8.282, 10.343], [4.896, 7.31, 9.086], [1.675, 0.043, 8.961], [8.517, 4.153, 8.463], [9.757, 8.275, 7.507], [2.667, 0.768, 7.924], [8.159, 10.463, 10.525], [7.139, 2.607, 11.265], [6.142, 2.074, 12.428], [6.628, 7.547, 6.661], [4.121, 6.002, 9.681], [3.39, 0.941, 11.164], [4.108, 1.878, 10.062], [7.015, 5.494, 12.096], [4.367, 3.67, 6.378], [5.458, 9.258, 11.559], [9.1, 9.756, 11.654], [10.206, 5.75, 11.982], [9.352, 6.173, 10.646], [9.944, 10.333, 14.37], [2.022, 5.938, 6.21], [6.277, 7.185, 8.228], [6.64, 10.105, 10.884], [3.202, 4.806, 6.244], [3.911, 0.792, 6.913], [8.727, 9.536, 7.424], [6.418, 2.844, 9.8], [3.847, 7.892, 7.979], [9.459, 9.258, 13.196], [3.892, 2.138, 5.955], [4.679, 3.568, 7.967], [0.535, 7.675, 8.313], [0.061, 2.708, 6.504], [7.723, 4.004, 11.974], [7.195, 4.681, 6.006], [7.486, 8.92, 6.593], [1.434, 8.998, 8.557], [0.747, 5.16, 5.493], [3.211, 8.519, 14.221], [3.81, 9.864, 6.132], [10.307, 7.083, 9.695], [8.309, 1.548, 10.916], [5.741, 8.53, 12.941], [2.768, 1.846, 12.311], [7.202, 4.192, 7.544], [10.064, 4.243, 6.155], [7.893, 6.647, 11.297], [3.976, 5.55, 11.241], [5.148, 2.332, 8.896], [7.341, 6.294, 5.944], [0.371, 0.977, 8.76], [2.103, 3.312, 12.453], [2.21, 0.091, 10.454], [2.702, 7.331, 5.621], [9.688, 4.899, 7.606], [8.979, 2.593, 8.58], [5.714, 4.137, 5.528], [7.466, 5.058, 16.594], [2.379, 3.676, 14.001], [8.729, 4.9, 9.845], [9.943, 1.676, 7.628], [5.512, 5.204, 11.611], [5.21, 1.019, 7.909], [4.296, 10.34, 11.928], [10.011, 0.851, 22.665], [7.686, 10.184, 16.287], [9.405, 10.266, 18.776], [1.262, 3.244, 20.649], [3.014, 4.661, 21.13], [1.261, 1.998, 22.237], [8.267, 7.243, 22.24], [1.311, 3.603, 18.252], [6.513, 4.662, 21.129], [8.871, 1.903, 18.858], [2.835, 0.366, 15.5], [8.494, 8.334, 18.491], [1.548, 6.346, 13.999], [8.961, 3.761, 15.856], [6.389, 4.486, 19.046], [8.273, 8.492, 20.657], [7.057, 1.999, 18.187], [1.263, 5.772, 20.85], [10.014, 9.907, 21.143], [1.265, 8.493, 20.656], [9.793, 10.32, 16.321], [4.907, 5.521, 17.335], [10.017, 8.54, 22.619], [3.013, 8.541, 22.613], [8.263, 1.996, 22.235], [3.011, 3.294, 22.605], [3.454, 6.765, 12.206], [4.716, 3.561, 18.358], [10.012, 3.292, 22.61], [4.762, 0.523, 20.846], [6.877, 6.099, 13.598], [5.465, 0.773, 15.16], [6.434, 9.759, 18.909], [3.389, 7.143, 18.859], [4.998, 8.248, 18.579], [2.092, 4.829, 15.498], [4.764, 5.776, 20.842], [0.447, 4.079, 16.463], [6.51, 3.293, 22.601], [1.921, 6.241, 17.225], [3.011, 9.91, 21.139], [6.156, 0.507, 17.2], [3.018, 6.099, 22.658], [10.125, 7.35, 18.881], [8.265, 0.519, 20.85], [9.898, 3.716, 18.911], [9.486, 1.798, 16.929], [3.053, 4.542, 19.066], [3.012, 0.853, 22.661], [9.074, 8.342, 16.569], [1.26, 0.521, 20.852], [4.76, 3.249, 20.646], [6.512, 9.91, 21.138], [5.477, 3.819, 14.816], [6.514, 6.099, 22.657], [7.782, 2.413, 14.95], [8.268, 3.244, 20.648], [8.265, 5.772, 20.846], [5.856, 5.727, 15.392], [2.726, 0.401, 17.522], [4.761, 1.999, 22.231], [4.766, 7.245, 22.236], [10.013, 6.097, 22.662], [10.014, 4.659, 21.134], [3.052, 9.618, 19.024], [1.264, 7.244, 22.241], [3.859, 6.069, 14.839], [6.515, 8.541, 22.61], [1.116, 9.482, 17.186], [4.764, 8.498, 20.654], [6.51, 0.852, 22.659], [1.47, 7.905, 18.428], [9.574, 4.445, 14.206], [0.38, 6.757, 13.009], [6.801, 7.805, 13.79], [2.97, 4.32, 11.458], [4.6, 9.448, 16.882], [0.104, 8.191, 12.978], [4.146, 9.861, 14.986], [4.442, 1.59, 17.875], [3.322, 5.873, 17.955], [3.042, 3.691, 16.86], [6.646, 5.58, 17.973], [6.747, 7.162, 18.41], [0.549, 3.324, 12.159], [1.471, 1.692, 18.245], [6.173, 2.292, 14.249], [7.784, 8.613, 15.56], [10.078, 4.309, 12.752], [6.438, 7.711, 15.453]]}, "structure_after_r2SCAN": {"cell_angstrom": [10.5, 10.5, 28.0], "elements": "O O O Si O O Si O O Si Si Si O O Si Si O Si O Si O Si Si Si O O Si O Si O O O Si Si O O Si O O Si O O Si O O O O O O O O O O Si O Si Si O O Si O O O O O O O O Si O O O O O O O Hf Hf Hf Hf Hf Hf O Hf O Hf O O O O Hf O Hf O O O Hf O O Hf O O O O O O Hf Hf O O O O Hf Hf O O O O O O O O O O Hf O O O O O Hf Hf Hf Hf O Hf O Hf O O O O O Hf O Be Be O O O Ti O Be O Be O O O Ti Be Be O", "tags": "100100001000001110111101111100100010100001000010111100110001100001110101211222212111111212221122221122111111212121212111212221212211222212121221111111111111111111", "positions_angstrom": [[8.317, 8.551, 13.717], [1.394, 6.51, 7.593], [8.62, 4.161, 5.335], [3.217, 6.87, 13.574], [8.257, 10.079, 8.875], [5.277, 7.773, 5.807], [3.845, 8.242, 6.375], [9.301, 0.424, 6.774], [5.061, 8.241, 10.365], [4.896, 7.31, 9.086], [1.675, 0.043, 8.961], [8.517, 4.153, 8.463], [9.757, 8.275, 7.507], [2.667, 0.768, 7.924], [8.194, 10.477, 10.485], [7.114, 2.621, 11.297], [6.081, 2.245, 12.514], [6.628, 7.547, 6.661], [4.17, 5.948, 9.565], [3.42, 0.868, 11.143], [4.141, 1.818, 10.063], [7.073, 5.471, 11.988], [4.367, 3.67, 6.378], [5.513, 9.236, 11.545], [9.247, 9.736, 11.451], [10.259, 5.729, 11.886], [9.373, 6.186, 10.598], [10.104, 10.329, 14.083], [2.022, 5.938, 6.21], [6.277, 7.185, 8.228], [6.708, 10.07, 10.922], [3.202, 4.806, 6.244], [3.911, 0.792, 6.913], [8.727, 9.536, 7.424], [6.413, 2.834, 9.817], [3.847, 7.892, 7.979], [9.629, 9.22, 12.963], [3.892, 2.138, 5.955], [4.679, 3.568, 7.967], [0.535, 7.675, 8.313], [0.061, 2.708, 6.504], [7.796, 4.002, 11.924], [7.195, 4.681, 6.006], [7.486, 8.92, 6.593], [1.434, 8.998, 8.557], [0.747, 5.16, 5.493], [3.372, 8.349, 14.153], [3.81, 9.864, 6.132], [10.322, 7.099, 9.679], [8.264, 1.537, 10.974], [5.797, 8.552, 12.971], [2.762, 1.758, 12.263], [7.202, 4.192, 7.544], [10.064, 4.243, 6.155], [7.926, 6.678, 11.252], [4.046, 5.457, 11.098], [5.148, 2.332, 8.896], [7.341, 6.294, 5.944], [0.371, 0.977, 8.76], [2.128, 3.24, 12.244], [2.254, 0.014, 10.435], [2.702, 7.331, 5.621], [9.688, 4.899, 7.606], [8.979, 2.593, 8.58], [5.714, 4.137, 5.528], [7.848, 5.096, 16.343], [2.355, 3.663, 13.768], [8.71, 4.924, 9.824], [9.943, 1.676, 7.628], [5.591, 5.149, 11.475], [5.21, 1.019, 7.909], [4.349, 10.295, 11.926], [10.263, 0.675, 22.276], [7.995, 9.997, 16.183], [9.727, 10.174, 18.427], [1.514, 3.068, 20.26], [3.266, 4.485, 20.741], [1.514, 1.822, 21.847], [8.519, 7.067, 21.851], [1.599, 3.417, 17.991], [6.766, 4.486, 20.74], [9.12, 1.756, 18.545], [3.275, 0.305, 15.069], [8.706, 8.294, 18.082], [1.69, 6.322, 13.808], [9.21, 3.692, 15.652], [6.594, 4.374, 18.58], [8.525, 8.316, 20.268], [7.304, 1.8, 17.896], [1.515, 5.596, 20.46], [10.266, 9.731, 20.754], [1.517, 8.317, 20.267], [10.098, 10.245, 16.029], [4.934, 5.973, 17.078], [10.27, 8.363, 22.23], [3.265, 8.365, 22.224], [8.515, 1.82, 21.846], [3.263, 3.118, 22.216], [3.542, 6.706, 12.013], [5.0, 3.46, 17.619], [10.264, 3.116, 22.221], [5.014, 0.347, 20.457], [6.911, 6.041, 13.494], [5.887, 0.591, 14.962], [6.675, 9.471, 18.567], [3.458, 7.037, 18.737], [5.189, 7.886, 18.208], [2.141, 4.822, 15.268], [5.017, 5.6, 20.452], [0.626, 4.038, 16.308], [6.763, 3.116, 22.211], [2.134, 6.256, 16.89], [3.263, 9.733, 20.75], [6.378, 0.286, 17.015], [3.27, 5.922, 22.269], [10.326, 7.302, 18.51], [8.517, 0.343, 20.461], [10.155, 3.57, 18.607], [9.696, 1.728, 16.58], [3.363, 4.416, 18.659], [3.265, 0.677, 22.272], [9.437, 8.222, 16.173], [1.513, 0.345, 20.462], [5.012, 3.073, 20.257], [6.764, 9.734, 20.749], [5.65, 3.602, 15.684], [6.767, 5.923, 22.268], [7.902, 2.468, 14.675], [8.521, 3.068, 20.259], [8.518, 5.596, 20.457], [6.029, 5.761, 15.353], [3.0, 0.246, 17.103], [5.013, 1.823, 21.841], [5.018, 7.069, 21.847], [10.266, 5.921, 22.273], [10.266, 4.483, 20.745], [3.239, 9.503, 18.637], [1.517, 7.068, 21.852], [4.093, 5.857, 14.518], [6.768, 8.365, 22.221], [1.395, 9.419, 16.743], [5.016, 8.322, 20.265], [6.762, 0.676, 22.27], [1.671, 7.866, 18.09], [9.841, 4.366, 14.02], [0.507, 6.735, 12.85], [6.96, 7.748, 13.674], [3.074, 4.207, 11.28], [4.808, 9.271, 16.579], [0.288, 8.175, 12.73], [4.497, 9.65, 14.661], [4.672, 1.462, 17.494], [3.424, 5.843, 17.752], [3.196, 3.637, 16.484], [7.354, 5.452, 17.806], [7.111, 6.977, 18.154], [0.6, 3.284, 11.822], [1.712, 1.532, 17.785], [6.232, 2.292, 14.352], [8.1, 8.544, 15.322], [10.193, 4.248, 12.538], [6.696, 7.673, 15.326]]}, "run_times": ["melt and quench of 2 cells with the learned potential PET-MAD, 64 runs (162 atoms): 3,351 to 7,059 s each on 4 vCPUs (AMD EPYC).", "r²SCAN relaxation, 128 runs (162 atoms): 124 to 1,234 s each on 16 vCPUs (AMD EPYC, Intel Xeon).", "HSE06 single point, 4 runs (162 atoms): 381 to 1,154 s each on 16 vCPUs (AMD EPYC, Intel Xeon)."]}